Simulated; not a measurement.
{"formula": "MgZnTe2", "space_group": "P-4m2", "property": "orbital make-up of the electronic states", "method": {"name": "r²SCAN+rVV10, with Löwdin's projections of the states", "program": "our DFT code", "known_error": "In our tests on 61 crystals, our DFT code and VASP agreed within 0.05 eV on a centre and 1 point on a share nine times in ten, but another choice of orbitals often changes a share by 10 to 60% of itself, and typically moves a centre by 0.1 eV, or by 0.3 for an early metal's d and 0.7 for a metal's p."}, "notes": ["Our DFT code projects the states on free atoms' orbitals, made orthogonal by Löwdin's method, and our own script averages over energy, so counts and shares are approximate.", "A shell's centre is the mean energy of the middle 80% of its filled states, over all its element's atoms, and its marks are the means around their 10% and 90% points. Its count includes its share of the bonds, so a formally empty shell has one too.", "In our tests against measurement (in arXiv:1505.05245 and arXiv:2007.11150), r²SCAN put the d states of Zn and Cd 1.6 to 3.2 eV too high.", "Energies are from the valence-band top, and states are counted down to −17 eV. A shell may have gaps between its marks, so its centre is a mean and needn't be a level. Weight in a distant band can pull a mark far out, and the centre too.", "The shares of the highest filled and the lowest empty state are means over any states that are degenerate with them. Those within 0.3 eV can differ, since a flatter band nearby can outweigh that state.", "These states are calculated without spin–orbit coupling, which would split Te 5p.", "The remaining notes are on the crystal's structure and ground state.", "The gap in r²SCAN+rVV10 is typically 20 to 30% too narrow, by our tests.", "With spin–orbit coupling a gap in r²SCAN+rVV10 is usually too narrow, so it needn't be nearer the real one than the gap without."], "caution": "Some of these results are doubtful; see the notes after them.", "values": {"filled_shells": {"Zn 3d": {"electrons_per_atom": 10.0, "centre_eV": -6.51, "lower_mark_eV": -6.6, "upper_mark_eV": -6.4}, "Te 5s": {"electrons_per_atom": 1.9, "centre_eV": -10.53, "lower_mark_eV": -11.0, "upper_mark_eV": -8.6}, "Te 5p": {"electrons_per_atom": 5.2, "centre_eV": -1.87, "lower_mark_eV": -4.0, "upper_mark_eV": -0.6}}, "shares_within_0.3_eV_of_the_valence_band_top_percent": {"Te 5p": 94, "Zn 3d": 2, "the rest": 3}, "shares_within_0.3_eV_of_the_conduction_band_bottom_percent": {"Te 5s": 18, "Te 5p": 16, "the rest": 66}, "shares_of_the_highest_filled_state_percent": {"Te 5p": 96, "Zn 3d": 2, "the rest": 2}, "shares_of_the_lowest_empty_state_percent": {"Te 5s": 24, "Te 5p": 9, "the rest": 67}}, "structure": {"cell": {"a": 4.409, "c": 6.319}, "sites": [["Mg", "1a", 0, 0, 0], ["Zn", "1c", 0.5, 0.5, 0.5], ["Te", "2g", 0, 0.5, 0.2651]], "relaxed_in": "r²SCAN+rVV10", "starting_structure": "a calculated one, made by putting other elements into a structure from the Materials Project or the Crystallography Open Database and relaxing it with the learned potential PET-OMat"}, "ground_state": {"method": "r²SCAN+rVV10", "program": "our DFT code", "energy_above_hull_meV_per_atom": 21, "magnetic_order": "none"}, "notes_on_the_results": {"notes": ["The rest of the states lies in shells that aren't named, such as most elements' outer s, or in no orbital, as between the atoms. At the conduction-band bottom it is so large that the named shells are a poor description. Most metals' empty p shells aren't projected on, so their neighbours' counts and shares take in part of that weight.", "The remaining notes are on the crystal's structure and ground state.", "Another structure of this formula, one from Alexandria in space group I-42d, lies 6 meV per atom below the crystal."]}, "run_times": {"this_property": ["Our DFT code, r²SCAN+rVV10 single point with density of states (4 atoms, 144 k-points, 1,521-point k-mesh for the density of states): 18 s on 4 vCPUs (AMD EPYC)."]}}